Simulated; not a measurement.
{"formula": "NaMgCl3", "space_group": "R-3", "property": "band gap under pressure", "method": {"name": "r²SCAN, from cells of slightly less and more volume with the shape and atoms relaxed, at 0 K", "program": "dft", "known_error": "In our tests of r²SCAN on nine mostly stiff crystals without moments, the gap's dE/d ln V was on average 1.0 eV from the measured one and its dE/dP 7 meV per GPa, though a soft crystal's error per GPa can be many times that."}, "notes": ["The remaining notes are on the crystal's structure and ground state.", "The gap of a halide in r²SCAN is typically 25 to 35% too narrow, by our tests."], "caution": "The crystal's structure or ground state is in some doubt; see the notes after the results.", "values": {"gap_slope_with_pressure_meV_per_GPa": 150, "gap_slope_with_log_volume_eV": -4.71, "least_direct_gap_slope_with_log_volume_eV": -4.65, "hydrostatic_bulk_modulus_GPa": 31.4}, "structure": {"cell": {"a": 6.514, "c": 18.583}, "sites": [["Na", "6c", 0, 0, 0.147], ["Mg", "6c", 0, 0, 0.3393], ["Cl", "18f", 0.0096, 0.3715, 0.9233]], "relaxed_in": "r²SCAN", "starting_structure": "a calculated one from the Materials Cloud three-dimensional crystals database, as copied in the data set Massive Atomic Diversity"}, "ground_state": {"method": "r²SCAN", "program": "dft", "energy_above_hull_meV_per_atom": 6, "band_gap_eV": 6.21, "magnetic_order": "none"}, "notes_on_the_results": {"notes": ["With 2% less and more volume (steps of 0.02 in ln V), and the shape and atoms relaxed, the pressure changes by +0.66 and −0.60 GPa, which is a bulk modulus of 31.4 GPa. Each 1% of volume changes a by 0.29% and c by 0.42%.", "The r²SCAN gap changes by +95 meV when squeezed and by −93 meV when stretched, so dE/d ln V is −4.71 eV and dE/dP is 150.0 meV per GPa.", "The least direct gap changes by +94 meV when squeezed and by −92 meV when stretched, so its dE/d ln V is −4.65 eV and its dE/dP is 148.2 meV per GPa.", "The remaining notes are on the crystal's structure and ground state.", "Only estimates put some other structures of this formula higher, so one may still be lower. They rest partly on a stored DFT result in the DFT code's r²SCAN+rVV10, shifted by a fit to the scale of the DFT code's r²SCAN, and partly on structures that a learned potential relaxed, and DFT didn't."]}, "run_times": {"this_property": ["r²SCAN relaxation in a fixed cell, 5 runs (10 atoms, 196 k-points): from 7 s (1 step) to 14 s (4 steps) on 16 vCPUs (AMD EPYC), summing to 46 s.", "r²SCAN single point with band energies, 3 runs (10 atoms, 50 k-points): from 9 s (bands at 39 k-points) to 11 s (bands at 40 k-points) on 4 vCPUs (AMD EPYC), summing to 30 s.", "Together these used 14 vCPU-minutes."]}}